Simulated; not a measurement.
{"formula": "Hf4TiRu5", "space_group": "P4/mmm", "property": "Mössbauer parameters", "of": {"nucleus": "99Ru"}, "method": {"name": "r²SCAN", "program": "dft", "known_error": "In our tests its isomer shifts missed 11 measured ones by 0.06 mm/s on average, of a range of 1.9."}, "notes": ["The parameters are for atoms at rest. Velocities are for the γ ray of 89.4 keV. The coupling is eQVzz, for the excited level's tabulated quadrupole moment Q of +231 mb (Stone, IAEA, INDC(NDS)-0833, 2021). A site's number counts its element's sites in the structure's order.", "The isomer shift is against Ru metal, from the density at the nucleus by a straight line that is fitted to the measured shifts of 11 sites. Four of those are complex ions, which we calculated in salts of our own choice. We haven't compared this nucleus's calculated couplings with measured ones.", "Spin–orbit coupling is left out, which can move the gradients at and beside Hf. In our tests it moved some heavy elements' by next to nothing, and Bi's in Bi₂Se₃ by over half."], "structure": {"cell": {"a": 3.2, "c": 16.004}, "sites": [["Hf", "2g", 0, 0, 0.1952], ["Hf", "2g", 0, 0, 0.3983], ["Ti", "1a", 0, 0, 0], ["Ru", "1d", 0.5, 0.5, 0.5], ["Ru", "2h", 0.5, 0.5, 0.0937], ["Ru", "2h", 0.5, 0.5, 0.297]], "relaxed_in": "r²SCAN", "starting_structure": "a calculated one from the Alexandria database"}, "values": {"sites": {"Ru1": {"isomer_shift_mm_per_s": -0.08, "quadrupole_coupling_mm_per_s": 0.13, "Vzz_1e21_V_per_m2": 1.7, "asymmetry": 0, "Vzz_axis": "along c"}, "Ru2": {"isomer_shift_mm_per_s": -0.07, "quadrupole_coupling_mm_per_s": -0.16, "Vzz_1e21_V_per_m2": -2.05, "asymmetry": 0, "Vzz_axis": "along c (towards a neighbouring Ru)"}, "Ru3": {"isomer_shift_mm_per_s": -0.08, "quadrupole_coupling_mm_per_s": 0.12, "Vzz_1e21_V_per_m2": 1.61, "asymmetry": 0, "Vzz_axis": "along c"}}, "mean_isomer_shift_mm_per_s": -0.07}, "ground_state": {"method": "r²SCAN", "program": "dft", "energy_above_hull_meV_per_atom": 19, "magnetic_order": "none"}, "notes_on_the_results": {"notes": ["At Ru1, a coarser mesh of k-points changes the quadrupole coupling by 0.01 mm/s.", "By Löwdin's projections, Ru1's d orbitals hold 7.42 electrons, and dxy + dx²−y² − (dxz + dyz)/2 − dz² is +0.01, with z along the axis of Vzz; Ru2's d orbitals hold 7.42 electrons, and dxy + dx²−y² − (dxz + dyz)/2 − dz² is −0.02, with z along the axis of Vzz; Ru3's d orbitals hold 7.42 electrons, and dxy + dx²−y² − (dxz + dyz)/2 − dz² is +0.01, with z along the axis of Vzz. These counts move charge from anions to cations, so they compare only between sites with like neighbours, and to about 0.03 electron. A positive imbalance makes Vzz more positive, but uneven p orbitals, which aren't counted, often outweigh it."]}, "run_times": {"this_property": ["r²SCAN single point with electric field gradients (10 atoms, 2,400 k-points): 24 s on 16 vCPUs (AMD EPYC).", "r²SCAN single point with electric field gradients (10 atoms, 1,176 k-points): 42 s on 4 vCPUs (AMD EPYC).", "r²SCAN single point (10 atoms, 512 k-points): 33 s on 4 vCPUs (AMD EPYC).", "Together these used 11 vCPU-minutes."]}}